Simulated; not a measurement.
{"formula": "C14H14N4O2", "space_group": "P2_1/c", "property": "relaxed structure and formation energy", "method": {"name": "r²SCAN+rVV10", "program": "dft", "known_error": "On molecular and organic crystals with hydrogen in our tests, none with a Hubbard U, it put 14 formation energies 0.1 eV per atom below their measured enthalpies, and made volumes 5% too small, on average. Its competing phases and elements may have used any of our builds. Put on one zero, their energies agreed within 0.13 meV per atom in nine of ten, but about one magnetic run in fifty ended in another state."}, "notes": ["The hull is built from a list of measured and predicted phases of these elements, in the same method. Most of those were relaxed by a learned potential and then loosely by DFT, which in a few left the potential's cell as it was.", "The formation energy leaves out zero-point energy, which matters with so much hydrogen, and in our tests those of compounds rich in N–H bonds lay 0.06 to 0.19 eV per atom below their measured enthalpies.", "The cohesive energy is relative to free atoms, and not to free molecules.", "An organic compound can lie far above the hull and still keep, since its bonds change only over high barriers.", "The groups are judged by their atoms' distances, and leave out bonds to metals.", "A label such as C1 counts that element's sites, in the structure's order.", "The formation energy is relative to graphite, H₂ molecules, O₂ molecules and N₂ molecules.", "Our list of phases has no other structure of this formula, so none was compared.", "In a crystal of molecules, the gap in r²SCAN+rVV10 was typically 35 to 45% narrower than by G₀W₀ in our tests."], "values": {"formation_energy_eV_per_atom": -0.156, "energy_above_hull_meV_per_atom": 187, "cohesive_energy_eV_per_atom": 5.02, "band_gap_eV": 3.17, "gap_is_direct": false, "least_direct_gap_eV": 3.34, "density_g_per_cm3": 1.49, "volume_Å3_per_atom": 8.87, "magnetic_order": "none", "covalent_groups_of_non_metals_per_formula_unit": {"C14H14N4O2": 1}, "dimensions_of_bonding": 0, "is_polar": false, "nearest_neighbours_Å": {"H–N": 1.03, "C–H": 1.08, "C–O": 1.24, "C–N": 1.34, "C–C": 1.39}, "neighbours": {"C1 and C3": "1 H at 1.09 Å, 1 N at 1.34 Å and 1 C at 1.39 Å (N–C–C 123°)", "C2": "2 H at 1.09 Å (109° apart), 1 N at 1.44 Å and 1 C at 1.53 Å (N–C–C 112°)", "C4 and C6": "1 H at 1.08 Å and 2 C at 1.39 Å (C–C–C 119°)", "C5": "1 O at 1.24 Å, 1 N at 1.34 Å and 1 C at 1.50 Å", "C7": "3 C (2 at 1.39 and 1 at 1.50 Å)", "H1, H2, H4, H5, H6 and H7": "1 C at 1.08 to 1.09 Å", "H3": "1 N at 1.03 Å, facing 1 N at 1.93 Å (N–H···N 156°)", "O": "1 C at 1.24 Å", "N1": "2 C at 1.34 Å (118° apart)", "N2": "1 H at 1.03 Å and 2 C at 1.34 and 1.44 Å (C–N–C 120°)"}, "lowest_mixture_of_other_formulas": [{"formula": "C", "share_of_atoms": 0.397}, {"formula": "NH3", "space_group": "P2_13", "share_of_atoms": 0.235, "formation_energy_eV_per_atom": -0.365, "structure_is_from": "the Materials Project"}, {"formula": "NH3·H2O", "space_group": "Pbca", "share_of_atoms": 0.206, "formation_energy_eV_per_atom": -0.675}, {"formula": "NH4CH2O2N", "space_group": "Ibam", "share_of_atoms": 0.162, "formation_energy_eV_per_atom": -0.731, "structure_is_from": "the Materials Project"}], "energy_above_that_mixture_meV_per_atom": 187}, "structure": {"cell": {"a": 4.062, "b": 14.811, "c": 10.221, "beta": 101.18}, "sites": [["C", "4e", 0.0419, 0.1609, 0.4723], ["C", "4e", 0.0787, 0.0247, 0.948], ["C", "4e", 0.1708, 0.229, 0.1315], ["C", "4e", 0.2416, 0.0984, 0.552], ["C", "4e", 0.3656, 0.5554, 0.7414], ["C", "4e", 0.3767, 0.2131, 0.7178], ["C", "4e", 0.4157, 0.1246, 0.6769], ["H", "4e", 0.0952, 0.6412, 0.1255], ["H", "4e", 0.1657, 0.5244, 0.3824], ["H", "4e", 0.1438, 0.6519, 0.603], ["H", "4e", 0.1405, 0.1596, 0.1615], ["H", "4e", 0.2663, 0.0305, 0.5169], ["H", "4e", 0.293, 0.0642, 0.9979], ["H", "4e", 0.5012, 0.7379, 0.6851], ["O", "4e", 0.3791, 0.0247, 0.2755], ["N", "4e", 0.0067, 0.2462, 0.5101], ["N", "4e", 0.1556, 0.5855, 0.6322]], "relaxed_in": "r²SCAN+rVV10", "before_relaxation": {"source": "a measured one from the Crystallography Open Database", "space_group": "P2_1/c", "cell": {"a": 4.266, "b": 15.07, "c": 10.354, "beta": 103.15}, "sites": [["C", "4e", 0.0548, 0.1632, 0.4763], ["C", "4e", 0.0704, 0.023, 0.9486], ["C", "4e", 0.1927, 0.2315, 0.1346], ["C", "4e", 0.2462, 0.101, 0.5545], ["C", "4e", 0.3675, 0.5554, 0.7404], ["C", "4e", 0.3904, 0.2106, 0.7197], ["C", "4e", 0.4225, 0.1247, 0.6789], ["H", "4e", 0.0603, 0.6458, 0.1072], ["H", "4e", 0.1353, 0.5211, 0.3916], ["H", "4e", 0.138, 0.642, 0.612], ["H", "4e", 0.175, 0.1737, 0.1634], ["H", "4e", 0.2567, 0.0433, 0.5237], ["H", "4e", 0.2611, 0.0556, 0.9925], ["H", "4e", 0.4997, 0.7294, 0.6966], ["O", "4e", 0.3902, 0.0226, 0.2739], ["N", "4e", 0.0256, 0.2464, 0.5135], ["N", "4e", 0.1568, 0.5839, 0.6321]]}}, "measured": ["Measured at an unlisted temperature: a = 4.266 Å, b = 15.070 Å, c = 10.354 Å and β = 103.15° (Sarkar and Biradha, Crystal Growth & Design, 2006; COD 4504538). The relaxed volume is 6.9% smaller. In the measured cell, the relaxed fractional coordinates put every atom but H within 0.10 Å of its measured place, and every H within 0.26 Å. A measured place of H is often rough, above all where it was found with X-rays, which hardly see H and put it too near the atom that it is bonded to."], "notes_on_the_results": {"notes": ["DFT reaches this structure both by itself and after a learned potential has taken the relaxation's first steps. No distortion of lower symmetry was looked for, except any that an order of spins or orbitals brings, so the crystal may be unstable against one.", "Its volume ends 7% smaller than in the measured structure from which it began. The calculation leaves out thermal and zero-point expansion.", "The strongest bonds, judged by their lengths, form separate C₁₄H₁₄O₂N₄ groups, and the shortest contact between those is H–N at 1.93 Å. Between atoms other than H it is N–N at 2.90 Å.", "No moments survive from a start with parallel spins.", "The band gap is indirect, from the zone-boundary point k = (0.5, 0, 0) to a point near k = (0.04, 0, −0.39). The least direct gap lies at the zone-boundary point k = (0.5, 0, 0). Here k is in the reciprocal axes of the conventional cell."]}, "run_times": {"relaxation_and_ground_state": ["The learned potential PET-MAD, first guess at the structure, which DFT may not use (68 atoms): 39 s on 4 vCPUs (AMD EPYC).", "r²SCAN+rVV10 single point, 2 runs (68 atoms, 16 k-points, spin-polarised): 19 to 22 s each on 16 vCPUs.", "r²SCAN+rVV10 relaxation, 5 runs (68 atoms): from 22 s (20 k-points, 2 steps) to 70 s (16 k-points, 14 steps) on 16 vCPUs (Intel Xeon), summing to 3.1 min.", "r²SCAN+rVV10 single point with band energies, 3 runs (68 atoms, 20 k-points): from 13 s (bands at 10 k-points) to 35 s (bands at 56 k-points) on 16 vCPUs (Intel Xeon), summing to 63 s.", "Together these used 79 vCPU-minutes."]}}